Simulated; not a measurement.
{"formula": "Ti4Ni15Cu", "space_group": "P4/mmm", "property": "orbital make-up of the electronic states", "method": {"name": "r²SCAN, with Löwdin's projections of the states", "program": "our DFT code", "known_error": "In our tests on 61 crystals, our DFT code and VASP agreed within 0.05 eV on a centre and 1 point on a share nine times in ten, but another choice of orbitals often changes a share by 10 to 60% of itself, and typically moves a centre by 0.1 eV, or by 0.3 for an early metal's d and 0.7 for a metal's p."}, "notes": ["Our DFT code projects the states on free atoms' orbitals, made orthogonal by Löwdin's method, and our own script averages over energy, so counts and shares are approximate.", "A shell's centre is the mean energy of the middle 80% of its filled states, over all its element's atoms, and its marks are the means around their 10% and 90% points. Its count includes its share of the bonds, so a formally empty shell has one too.", "Energies are from the Fermi level, and states are counted down to −12 eV, or −17 for Ti 3d. A shell may have gaps between its marks, so its centre is a mean and needn't be a level. Weight in a distant band can pull a mark far out, and the centre too.", "Densities of states are of both spins, and are converged to about 5%, except beside narrow peaks and in dips. Those at the Fermi level are averaged over about 0.1 eV, so beside a steep edge they take in its tail.", "The rest of the states lies in shells that aren't named, such as most elements' outer s, or in no orbital, as between the atoms. Most metals' empty p shells aren't projected on, so their neighbours' counts and shares take in part of that weight.", "The remaining notes are on the crystal's structure and ground state.", "r²SCAN can give a metal moments that are too large, or that the real one lacks, and can choose the wrong order."], "caution": "The crystal's structure or ground state is in some doubt; see the notes after the results.", "values": {"filled_shells": {"Ti 3d": {"electrons_per_atom": 3.0, "centre_eV": -2.86, "lower_mark_eV": -4.7, "upper_mark_eV": -0.9}, "Ni 3d": {"electrons_per_atom": 8.8, "centre_eV": -2.15, "lower_mark_eV": -3.9, "upper_mark_eV": -0.7}, "Cu 3d": {"electrons_per_atom": 9.7, "centre_eV": -2.78, "lower_mark_eV": -4.3, "upper_mark_eV": -1.0}}, "states_at_the_fermi_level_per_eV_per_atom": 0.34, "mean_states_per_eV_per_atom_in_ranges_from_the_fermi_level": {"−1.5 to 0 eV": 1.61, "−0.3 to 0 eV": 0.64, "0 to 0.3 eV": 0.34, "0 to 1.5 eV": 0.92}, "shares_at_the_fermi_level_percent": {"Ni 3d": 70, "Ti 3d": 10, "Cu 3d": 5, "the rest": 15}, "states_at_the_fermi_level_per_eV_per_atom_of_its_element": {"Ti 3d": 0.17, "Ni 3d": 0.32, "Cu 3d": 0.34}}, "structure": {"cell": {"a": 3.561, "c": 17.752}, "sites": [["Ti", "2g", 0, 0, 0.1951], ["Ti", "2g", 0, 0, 0.3988], ["Ni", "1c", 0.5, 0.5, 0], ["Ni", "2e", 0, 0.5, 0.5], ["Ni", "2h", 0.5, 0.5, 0.1987], ["Ni", "2h", 0.5, 0.5, 0.3996], ["Ni", "4i", 0, 0.5, 0.0973], ["Ni", "4i", 0, 0.5, 0.299], ["Cu", "1a", 0, 0, 0]], "relaxed_in": "r²SCAN", "starting_structure": "a calculated one from the Alexandria database"}, "ground_state": {"method": "r²SCAN", "program": "our DFT code", "energy_above_hull_meV_per_atom": 19, "magnetic_order": "ferromagnetic", "kind_of_order_is_decided_in_this_method": false}, "notes_on_the_results": {"notes": ["Within 1.5 eV of the Fermi level the density of states, per eV and atom and averaged over about 0.1 eV, is highest (2.59) at the lower end of that range. Within 1.5 eV of the Fermi level it is lowest (0.11) at +0.50 eV.", "The remaining notes are on the crystal's structure and ground state.", "The magnetic order is undecided, since the lowest states are too close to rank with confidence."]}, "run_times": {"this_property": ["Our DFT code, r²SCAN single point with density of states (20 atoms, 300 k-points, 1,296-point k-mesh for the density of states, spin-polarised): 87 s on 16 vCPUs (AMD EPYC)."]}}